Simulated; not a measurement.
{"formula": "KCl2F8", "space_group": "I422", "property": "relaxed structure and formation energy", "method": {"name": "r²SCAN", "program": "dft", "known_error": "On oxides and halides in our tests, it missed measured formation enthalpies by 0.07 eV per atom and volumes by 1% on average. Its competing phases and elements may have used any of our builds. Put on one zero, their energies agreed within 0.13 meV per atom in nine of ten, but about one magnetic run in fifty ended in another state."}, "notes": ["A learned potential took the relaxation's first steps, and DFT finished it. No distortion of lower symmetry was looked for, except any that an order of spins or orbitals brings, so the crystal may be unstable against one.", "The hull is built from a list of measured and predicted phases of these elements, in the same method. Most of those were relaxed by a learned potential and then loosely by DFT, which in a few left the potential's cell as it was.", "The states at the Fermi level are averaged over about 0.1 eV.", "The formation energy is relative to bcc K, Cl₂ molecules and F₂ molecules.", "Our list of phases has no other structure of this formula, so none was compared.", "Without a U, r²SCAN can turn an insulating oxide or halide with moments into a metal.", "r²SCAN can give a metal moments that are too large, or that the real one lacks, and can choose the wrong order."], "caution": "Some of these results are doubtful; see the notes after them.", "values": {"formation_energy_eV_per_atom": -1.076, "energy_above_hull_meV_per_atom": 70, "cohesive_energy_eV_per_atom": 2.03, "band_gap_eV": 0.0, "states_at_fermi_level_per_eV_per_atom": 1.01, "unenhanced_sommerfeld_coefficient_mJ_per_K2_per_mol_of_atoms": 2.39, "density_g_per_cm3": 2.21, "volume_Å3_per_atom": 17.88, "magnetic_order": "ferromagnetic", "kind_of_order_is_decided_in_this_method": false, "net_moment_μB_per_formula_unit": 1.0, "dimensions_of_bonding": 3, "is_polar": false, "nearest_neighbours_Å": {"Cl–F": 1.77, "K–F": 2.74}, "neighbours": {"K": "8 F at 2.74 Å [KF₈ square antiprism]", "Cl": "4 F at 1.77 Å", "F": "1 Cl at 1.77 Å and 1 K at 2.74 Å"}, "lowest_mixture_of_other_formulas": [{"formula": "KClF4", "space_group": "I4/mcm", "share_of_atoms": 0.545, "formation_energy_eV_per_atom": -1.546, "structure_is_by_analogy": true}, {"formula": "ClF5", "space_group": "Cmc2_1", "share_of_atoms": 0.273, "formation_energy_eV_per_atom": -0.665, "structure_is_from": "the Materials Project"}, {"formula": "ClF3", "space_group": "P2_1/c", "share_of_atoms": 0.182, "formation_energy_eV_per_atom": -0.67, "structure_is_from": "the Materials Project"}], "energy_above_that_mixture_meV_per_atom": 70}, "structure": {"cell": {"a": 5.845, "c": 11.514}, "sites": [["K", "2a", 0, 0, 0], ["Cl", "4d", 0, 0.5, 0.25], ["F", "16k", 0.1496, 0.3465, 0.8586]], "relaxed_in": "r²SCAN", "before_relaxation": {"source": "a calculated one from the Alexandria database", "space_group": "I422", "cell": {"a": 6.027, "c": 11.548}, "sites": [["K", "2a", 0, 0, 0], ["Cl", "4d", 0, 0.5, 0.25], ["F", "16k", 0.1466, 0.3492, 0.8596]]}}, "notes_on_the_results": {"notes": ["The relaxed crystal is itself among the listed phases, one from Alexandria.", "The magnetic order is undecided, since a rougher run with opposed spins, which are slight within the atomic spheres, ended near or below parallel spins and wasn't followed up.", "Any gap is under 0.05 eV. Its Fermi level lies less than 0.1 eV above a gap of about 0.5 eV, with 1 electron between them for every 11 atoms, and less than 0.1 eV below a gap of about 4.2 eV, with 1 hole between them for every 11 atoms."]}, "run_times": {"relaxation_and_ground_state": ["The learned potential PET-MAD, first guess at the structure, which DFT may not use (11 atoms): 11 s on 4 vCPUs (Intel Xeon).", "r²SCAN single point, 9 runs: from 8 s (11 atoms, 5×5×5 k-mesh, light settings) to 25 s (22 atoms, 64 k-points, spin-polarised, light settings) on 4 vCPUs (Intel Xeon), summing to 2.6 min.", "r²SCAN single point, 3 runs (spin-polarised): from 11 s (22 atoms, 64 k-points, light settings) to 15 s (11 atoms, 432 k-points) on 16 vCPUs (Intel Xeon), summing to 40 s.", "r²SCAN relaxation (11 atoms, 200 k-points, spin-polarised, 6 steps): 14 s on 16 vCPUs (Intel Xeon).", "r²SCAN single point with band energies, 2 runs (11 atoms, 432 k-points, spin-polarised): 22 s (bands at 16 k-points) and 28 s (bands at 105 k-points) on 16 vCPUs (Intel Xeon).", "Together these used 39 vCPU-minutes."]}}